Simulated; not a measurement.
{"formula": "Na2S", "space_group": "Fm-3m", "property": "spin–orbit splittings at the band edges", "method": {"name": "r²SCAN with spin–orbit coupling", "program": "dft", "known_error": "In our tests on 11 semiconductors with no atom heavier than tellurium, r²SCAN's split-off energies were typically 5% under the measured ones (in Carrier and Wei, arXiv:cond-mat/0403409), while its gaps are usually too narrow, and its spin splittings have had only one test against measurement (Sakano et al., arXiv:1205.3005)."}, "notes": ["The bands, and so the gap, were made self-consistent with spin–orbit coupling, with no atom moved.", "The crystal has an inversion, which with time reversal keeps every level twofold, so no band's spins are split.", "The remaining notes are on the crystal's structure and ground state.", "The gap in r²SCAN is typically 20 to 30% too narrow, by our tests."], "caution": "The crystal's structure or ground state is in some doubt; see the notes after the results.", "values": {"r²SCAN_gap_without_the_coupling_eV": 3.09, "r²SCAN_gap_with_the_coupling_eV": 3.07, "valence_top_at": "Γ", "conduction_bottom_at": "Γ", "valence_split_off_energy_eV": 0.074, "valence_spin_splitting_meV": 0, "valence_spin_splitting_coefficient_α_eV_Å": 0, "conduction_spin_splitting_meV": 0, "conduction_spin_splitting_coefficient_α_eV_Å": 0}, "structure": {"cell": {"a": 6.509}, "sites": [["Na", "8c", 0.25, 0.25, 0.25], ["S", "4a", 0, 0, 0]], "relaxed_in": "r²SCAN", "starting_structure": "a measured one from the Crystallography Open Database"}, "ground_state": {"method": "r²SCAN", "program": "dft", "energy_above_hull_meV_per_atom": 0, "magnetic_order": "none"}, "notes_on_the_results": {"notes": ["Without the coupling, the valence edge at Γ is a threefold level. With it, the edge there is fourfold, counting spins, and a twofold level lies 74 meV lower, which is the split-off energy.", "Without the coupling, the conduction edge isn't a threefold level that lies clear of the other bands, so it gets no split-off energy.", "The remaining notes are on the crystal's structure and ground state.", "Learned potentials relaxed some other structures of this formula and put them higher, and DFT didn't calculate them, so one may still be lower."]}, "run_times": {"this_property": ["r²SCAN+SOC single point with band energies (3 atoms, 5×5×5 k-mesh, with a search for the band edges over many further k-points): 4 s on 4 vCPUs (AMD EPYC)."]}}